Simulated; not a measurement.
{"formula": "Ti3NiIr2In2Al", "space_group": "Amm2", "property": "optical response and colour of a metal", "method": {"name": "r²SCAN", "program": "dft", "known_error": "In our tests on 21 metals, its reflectance near 633 nm missed the measured one by 4 percentage points in the median, but by 19 to 28 in copper, TiN and AuAl₂, and in an earlier test by 38 in VN."}, "notes": ["The spectrum is that of independent particles, without local fields or spin–orbit coupling. The free electrons' damping isn't calculated, but taken as 0.1 eV. The transitions between bands are smeared by 0.1 eV, and their lifetimes, which would smooth peaks and dips, are left out.", "A reflectance is a flat surface's at normal incidence, and the colour is that of its mirror reflection in daylight. They and ε are means over polarisations. The film is free-standing and has that mean ε, and the sunlight is AM1.5G. The sphere is far smaller than the wavelength, and a value for a range is a mean over photon energy.", "The lowest plasmon is taken as the first energy at which ε₁ rises through zero with an ε₂ under 2, or under 5 if that zero is sharp. The strongest peak of energy loss can lie far higher. Over 8 eV ε₁ often grazes zero, so the plasmon can be many eV wide, and another zero could have counted. Its energy hasn't been tested against measurement."], "structure": {"cell": {"a": 3.07, "b": 12.691, "c": 7.346}, "sites": [["Ti", "2a", 0, 0, 0], ["Ti", "4d", 0, 0.192, 0.3945], ["Ni", "2a", 0, 0, 0.5668], ["Ir", "4e", 0.5, 0.1623, 0.1055], ["In", "4e", 0.5, 0.1318, 0.7298], ["Al", "2b", 0.5, 0, 0.3234]], "relaxed_in": "r²SCAN", "starting_structure": "a calculated one from the Open Quantum Materials Database"}, "values": {"unscreened_plasma_energy_of_free_electrons_eV": 1.35, "least_unscreened_plasma_energy_over_polarisations_eV": 0.79, "polarisation_of_plasmon_and_onset": "along a", "lowest_plasmon_eV": 13.9, "interband_onset_eV": null, "reflectance_percent": {"450 nm": 54, "550 nm": 53, "633 nm": 57, "650 nm": 58}, "permittivity_at_633_nm": {"ε1": 3.3, "ε2": 28}, "interband_ε2": {"0.5 eV": 7.3, "0.75 eV": 18, "1 eV": 44, "1.25 eV": 43, "1.5 eV": 40, "2 eV": 27, "3 eV": 19, "5 eV": 10}, "colour_CIELAB": {"L*": 78, "a*": 3, "b*": 0, "C*": 3}, "sunlight_absorbed_by_an_opaque_piece_percent": 42, "daylight_through_a_10_nm_film_percent": 19, "width_of_hyperbolic_range_eV": 0.0, "absorption_of_a_small_sphere_in_water_um2_per_um3": {"400 to 700 nm": 11, "700 to 1350 nm": 2.7}, "mean_interband_ε2_from_800_to_2500_nm": 32}, "ground_state": {"method": "r²SCAN", "program": "dft", "energy_above_hull_meV_per_atom": 31, "magnetic_order": "none"}, "notes_on_the_results": {"notes": ["The free electrons' plasma energy is 1.35 eV (2.0 along a, 0.8 along b and 0.9 along c). The plasmon is given for light polarised along a, where the crystal conducts best. That polarisation's ε₁ first rises through zero at 0.30 eV, but with an ε₂ of 15 that is too damped to count as a plasmon. The lowest zero that is sharp, or has little loss, is the plasmon at 13.90 eV.", "Up to 8 eV, the mean ε₂ of the transitions between bands has a local peak of 48 at 1.1 eV. For light polarised along a, the ε₂ of the transitions between bands is already over 1 at 0.3 eV, the lowest energy that is looked at, so no onset is given. A clear window, in which it stays under 1 just above the plasmon, is looked for only where the plasmon lies under 5 eV.", "At 633 nm, depending on the polarisation, it reflects 55% along a, 58% along b and 58% along c, a contrast of 3 points.", "The absorption of a small sphere of it in water has no strong, clear peak between 0.5 and 5 eV, but rises to 53 μm² per μm³ by 5 eV. The sphere's plasmon needs ε₁ near −3.5 and a small ε₂.", "From 3.16 eV to 3.95 eV, ε₁ is negative for one polarisation and positive for another, and that is the widest of several such stretches. But to count as hyperbolic it has to be larger in size than ε₂ in both, and no such range is 0.05 eV wide. Within that stretch it comes nearest at 3.72 eV, where ε is −6.3 + 15i along a, 1.9 + 15i along b and 2.1 + 15i along c."]}, "run_times": {"this_property": ["r²SCAN single point with independent-particle optics (9 atoms, 420 k-points, 210-point k-mesh for the optics, 133 bands, k·p interpolation between the k-points): 2.1 min on 4 vCPUs (AMD EPYC)."]}}